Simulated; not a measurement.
{"formula": "SrAlSi", "space_group": "P-6m2", "property": "Bader charges", "method": {"name": "r²SCAN, with Bader's analysis of the density", "program": "our DFT code", "known_error": "In our tests on over 100 crystals, our DFT code's and VASP's mean charges of an element differed by 0.01 e in the median, and by about 0.3 e at most, in perchlorates, where our DFT code's match a calculation with all the electrons."}, "notes": ["A Bader charge is not an oxidation state: in a salt it's usually smaller, and in an alloy it also counts how the atoms share the space.", "Our own script averages the atoms' charges, and gives any maximum of the density on a bond between two like atoms of a non-metal or metalloid to those atoms.", "Electrons between the atoms, as in an electride, count as an atom's unless the density has a maximum there."], "structure": {"cell": {"a": 4.257, "c": 4.763}, "sites": [["Sr", "1a", 0, 0, 0], ["Al", "1d", "1/3", "2/3", 0.5], ["Si", "1f", "2/3", "1/3", 0.5]], "relaxed_in": "r²SCAN", "starting_structure": "a calculated one from the Materials Project"}, "values": {"mean_charges_e": {"Sr": 1.33, "Al": 1.14, "Si": -2.47}, "mean_basin_volumes_Å3": {"Sr": 20.4, "Al": 15.5, "Si": 38.9}}, "ground_state": {"method": "r²SCAN", "program": "our DFT code", "energy_above_hull_meV_per_atom": 0, "magnetic_order": "none"}, "run_times": {"this_property": ["Our DFT code, r²SCAN single point with Bader charges (3 atoms, 3,584 k-points): 17 s on 4 vCPUs (AMD EPYC)."]}}